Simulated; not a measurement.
{"formula": "PaTi4S8", "space_group": "R-3m", "property": "relaxed structure and formation energy", "method": {"name": "r²SCAN", "program": "dft", "known_error": "On compounds of Pa to Cm in our tests, with or without rVV10, it missed over 50 measured formation enthalpies by 0.07 to 0.08 eV per atom and 147 volumes by 2.2% on average. Its competing phases and elements may have used any of our builds. Put on one zero, their energies agreed within 0.13 meV per atom in nine of ten, but about one magnetic run in fifty ended in another state."}, "notes": ["A learned potential took the relaxation's first steps, and DFT finished it. No distortion of lower symmetry was looked for, except any that an order of spins or orbitals brings, so the crystal may be unstable against one.", "The values with spin–orbit coupling rest on a further run, with no atom moved and the spins started along c. All the others leave it out. With Pa to Cm we haven't tested the coupling's effect on the formation energy against measurement, and it can differ much between functionals and between programs.", "The hull is built from a list of measured and predicted phases of these elements, in the same method. Most of those were relaxed by a learned potential and then loosely by DFT, which in a few left the potential's cell as it was.", "In our tests the cohesive energies of 22 transition metals missed by 0.4 eV per atom on average, and a compound carries its elements' errors in proportion.", "In our tests the cohesive energies of Th to Cm missed by up to 1 eV per atom.", "The states at the Fermi level are averaged over about 0.1 eV.", "A label such as Ti1 counts that element's sites, in the structure's order.", "The formation energy is relative to tetragonal Pa, ω-Ti (lower in r²SCAN than its usual form) and orthorhombic S₈.", "Our list of phases has no other structure of this formula, so none was compared.", "Few compounds of Pa have been made, so a missing competing phase is likelier than usual.", "Protactinium has no stable isotope, so this crystal is radioactive.", "Without a U, r²SCAN can turn an insulating sulfide or selenide with moments into a metal, as r²SCAN did GaV₄S₈ in our tests, though most such metals had no gap in HSE06 either."], "caution": "Some of these results are doubtful; see the notes after them.", "values": {"formation_energy_eV_per_atom": -1.703, "energy_above_hull_meV_per_atom": 3, "cohesive_energy_eV_per_atom": 5.45, "band_gap_eV": 0.0, "states_at_fermi_level_per_eV_per_atom": 0.39, "unenhanced_sommerfeld_coefficient_mJ_per_K2_per_mol_of_atoms": 0.92, "density_g_per_cm3": 4.33, "volume_Å3_per_atom": 20.01, "magnetic_order": "ferrimagnetic", "kind_of_order_is_decided_in_this_method": false, "net_moment_μB_per_formula_unit": 1.04, "formation_energy_with_spin_orbit_eV_per_atom": -1.706, "band_gap_with_spin_orbit_eV": 0.0, "states_at_fermi_level_with_spin_orbit_per_eV_per_atom": 0.36, "dimensions_of_bonding": 3, "is_polar": false, "nearest_neighbours_Å": {"Ti–S": 2.43, "Pa–S": 2.64}, "neighbours": {"Pa": "6 S at 2.64 Å [PaS₆ octahedron, angles 85 to 95°]", "Ti1": "6 S at 2.43 Å [TiS₆ octahedron]", "Ti2": "6 S (2 at 2.43 and 4 at 2.50 Å) [TiS₆ octahedron]", "S1": "3 Ti at 2.43 Å", "S2": "3 Ti (1 at 2.43 and 2 at 2.50 Å) and 1 Pa at 2.64 Å"}, "shortest_distances_of_other_pairs_Å": {"Ti–Ti": 3.49, "Pa–Ti": 3.69}, "lowest_mixture_of_other_formulas": [{"formula": "Ti2S3", "space_group": "Cc", "share_of_atoms": 0.731, "formation_energy_eV_per_atom": -1.641, "structure_is_by_analogy": true}, {"formula": "Pa8TiS17", "space_group": "C2/m", "share_of_atoms": 0.2, "formation_energy_eV_per_atom": -1.912, "structure_is_by_analogy": true}, {"formula": "Pa2TiS6", "space_group": "P2_1/c", "share_of_atoms": 0.069, "formation_energy_eV_per_atom": -1.794, "structure_is_from": "Alexandria"}], "energy_above_that_mixture_meV_per_atom": 3}, "structure": {"cell": {"a": 6.972, "c": 18.543}, "sites": [["Pa", "3a", 0, 0, 0], ["Ti", "3b", 0, 0, 0.5], ["Ti", "9d", 0.5, 0, 0.5], ["S", "6c", 0, 0, 0.2401], ["S", "18h", 0.1621, 0.8379, 0.5778]], "relaxed_in": "r²SCAN", "before_relaxation": {"source": "a calculated one from the Alexandria database", "space_group": "R-3m", "cell": {"a": 6.907, "c": 18.785}, "sites": [["Pa", "3a", 0, 0, 0], ["Ti", "3b", 0, 0, 0.5], ["Ti", "9d", 0.5, 0, 0.5], ["S", "6c", 0, 0, 0.2405], ["S", "18h", 0.1617, 0.8383, 0.578]]}}, "notes_on_the_results": {"notes": ["Through its 6 S, Pa shares edges with 6 Ti, and corners with 6 Ti. Through its 6 S, Ti1 shares edges with 6 Ti, and corners with 6 Pa. Through its 6 S, Ti2 shares edges with 2 Pa and 6 Ti.", "The relaxed crystal is itself among the listed phases, one from Alexandria.", "The magnetic order is undecided, since the lowest states are too close to rank with confidence. DFT often gives a metal weak moments that the real one lacks, so this one's may not be real."]}, "run_times": {"relaxation_and_ground_state": ["The learned potential PET-MAD, first guess at the structure, which DFT may not use (13 atoms): 16 s on 4 vCPUs (AMD EPYC).", "r²SCAN single point, 2 runs (13 atoms): 12 s (6×6×6 k-mesh, light settings) and 16 s (50 k-points, spin-polarised) on 4 vCPUs (Intel Xeon).", "r²SCAN single point, 11 runs (spin-polarised): from 9 s (13 atoms, 6×6×6 k-mesh, light settings) to 60 s (26 atoms, 108 k-points, light settings) on 16 vCPUs, summing to 3.3 min.", "r²SCAN relaxation (13 atoms, 196 k-points, spin-polarised, 6 steps): 28 s on 16 vCPUs (Intel Xeon).", "r²SCAN single point with band energies (13 atoms, 7×7×7 k-mesh, bands at 111 k-points, spin-polarised): 56 s on 16 vCPUs (Intel Xeon).", "r²SCAN single point with density of states (13 atoms, 108 k-points, 864-point k-mesh for the density of states, spin-polarised): 18 s on 16 vCPUs (Intel Xeon).", "r²SCAN+SOC single point with density of states (13 atoms, 108 k-points, 864-point k-mesh for the density of states): 49 s on 16 vCPUs (Intel Xeon).", "Together these used 97 vCPU-minutes."]}}